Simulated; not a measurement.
{"formula": "Mg2NbPd3", "space_group": "P4/mmm", "property": "orbital make-up of the electronic states", "method": {"name": "r²SCAN, with Löwdin's projections of the states", "program": "our DFT code", "known_error": "In our tests on 61 crystals, our DFT code and VASP agreed within 0.05 eV on a centre and 1 point on a share nine times in ten, but another choice of orbitals often changes a share by 10 to 60% of itself, and typically moves a centre by 0.1 eV, or by 0.3 for an early metal's d and 0.7 for a metal's p."}, "notes": ["Our DFT code projects the states on free atoms' orbitals, made orthogonal by Löwdin's method, and our own script averages over energy, so counts and shares are approximate.", "A shell's centre is the mean energy of the middle 80% of its filled states, over all its element's atoms, and its marks are the means around their 10% and 90% points. Its count includes its share of the bonds, so a formally empty shell has one too.", "Energies are from the Fermi level, and states are counted down to −12 eV, or −17 for Nb 4d. A shell may have gaps between its marks, so its centre is a mean and needn't be a level. Weight in a distant band can pull a mark far out, and the centre too.", "Densities of states are of both spins, and are converged to about 5%, except beside narrow peaks and in dips. Those at the Fermi level are averaged over about 0.1 eV, so beside a steep edge they take in its tail.", "The rest of the states lies in shells that aren't named, such as most elements' outer s, or in no orbital, as between the atoms. Most metals' empty p shells aren't projected on, so their neighbours' counts and shares take in part of that weight."], "structure": {"cell": {"a": 2.934, "c": 10.976}, "sites": [["Mg", "2g", 0, 0, 0.3386], ["Nb", "1a", 0, 0, 0], ["Pd", "1d", 0.5, 0.5, 0.5], ["Pd", "2h", 0.5, 0.5, 0.1756]], "relaxed_in": "r²SCAN", "starting_structure": "a calculated one from the Alexandria database"}, "values": {"filled_shells": {"Nb 4d": {"electrons_per_atom": 4.2, "centre_eV": -2.21, "lower_mark_eV": -4.8, "upper_mark_eV": -0.4}, "Pd 4d": {"electrons_per_atom": 9.5, "centre_eV": -3.51, "lower_mark_eV": -4.8, "upper_mark_eV": -2.1}}, "states_at_the_fermi_level_per_eV_per_atom": 0.38, "mean_states_per_eV_per_atom_in_ranges_from_the_fermi_level": {"−1.5 to 0 eV": 0.52, "−0.3 to 0 eV": 0.38, "0 to 0.3 eV": 0.44, "0 to 1.5 eV": 0.5}, "shares_at_the_fermi_level_percent": {"Nb 4d": 48, "Pd 4d": 20, "the rest": 32}, "states_at_the_fermi_level_per_eV_per_atom_of_its_element": {"Nb 4d": 1.1, "Pd 4d": 0.16}}, "ground_state": {"method": "r²SCAN", "program": "our DFT code", "energy_above_hull_meV_per_atom": 36, "magnetic_order": "none"}, "notes_on_the_results": {"notes": ["Within 1.5 eV of the Fermi level the density of states, per eV and atom and averaged over about 0.1 eV, is highest (0.75) at −0.90 eV. Within 1.5 eV of the Fermi level it is lowest (0.37) at −0.05 eV."]}, "run_times": {"this_property": ["Our DFT code, r²SCAN single point with density of states (6 atoms, 576 k-points, 2,904-point k-mesh for the density of states): 31 s on 4 vCPUs (AMD EPYC)."]}}